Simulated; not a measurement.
{"formula": "YTl", "space_group": "Pm-3m", "property": "relaxed structure and formation energy", "method": {"name": "r²SCAN", "program": "our DFT code", "known_error": "On alloys and other crystals with few anions or none in our tests, it missed measured formation enthalpies by 0.05 eV per atom and volumes by 1.5% on average. Its competing phases and elements may have used one too. Put on one zero, their energies agreed within 0.13 meV per atom in nine of ten, but about one magnetic run in fifty ended in another state."}, "notes": ["A learned potential took the relaxation's first steps, and DFT finished it. No distortion of lower symmetry was looked for, except any that an order of spins or orbitals brings, so the crystal may be unstable against one.", "The values with spin–orbit coupling rest on a further run, with no atom moved. All the others leave it out. In our tests on six compounds, our DFT code and VASP differed by 0.01 eV per atom on average in the coupling's effect on the formation energy.", "The hull is built from a list of measured and predicted phases of these elements, in the same method. Most of those were relaxed by a learned potential and then loosely by DFT, which in a few left the potential's cell as it was.", "In our tests the cohesive energies of 22 transition metals missed by 0.4 eV per atom on average, and a compound carries its elements' errors in proportion.", "Without spin–orbit coupling, which lowers free atoms of Tl, Pb, Bi and Po, the cohesive energy is too high.", "The states at the Fermi level are averaged over about 0.1 eV.", "The formation energy is relative to hcp Y (ferromagnetic in r²SCAN, unlike the real metal; the moments lower it by about 40 meV per atom) and hcp Tl.", "A real form can lie above another if it is made at high pressure or temperature. DFT can also misrank two forms, as r²SCAN puts rutile above anatase, and hcp Co above bcc."], "structure": {"cell": {"a": 3.782}, "sites": [["Y", "1a", 0, 0, 0], ["Tl", "1b", 0.5, 0.5, 0.5]], "relaxed_in": "r²SCAN", "before_relaxation": {"source": "a measured one from the Crystallography Open Database", "space_group": "Pm-3m", "cell": {"a": 3.751}, "sites": [["Y", "1a", 0, 0, 0], ["Tl", "1b", 0.5, 0.5, 0.5]]}}, "values": {"formation_energy_eV_per_atom": -0.461, "energy_above_hull_meV_per_atom": 30, "cohesive_energy_eV_per_atom": 3.56, "band_gap_eV": 0.0, "states_at_fermi_level_per_eV_per_atom": 0.69, "unenhanced_sommerfeld_coefficient_mJ_per_K2_per_mol_of_atoms": 1.63, "density_g_per_cm3": 9.0, "volume_Å3_per_atom": 27.04, "magnetic_order": "none", "formation_energy_with_spin_orbit_eV_per_atom": -0.518, "band_gap_with_spin_orbit_eV": 0.0, "states_at_fermi_level_with_spin_orbit_per_eV_per_atom": 0.68, "dimensions_of_bonding": 3, "is_polar": false, "nearest_neighbours_Å": {"Y–Tl": 3.28}, "neighbours": {"Y": "8 Tl at 3.28 Å and 6 Y at 3.78 Å", "Tl": "8 Y at 3.28 Å and 6 Tl at 3.78 Å"}, "lowest_mixture_of_other_formulas": [{"formula": "Y3Tl2", "space_group": "I4/mcm", "share_of_atoms": 0.556, "formation_energy_eV_per_atom": -0.51, "structure_is_by_analogy": true}, {"formula": "Y3Tl5", "space_group": "Cmcm", "share_of_atoms": 0.444, "formation_energy_eV_per_atom": -0.416, "structure_is_from": "the Materials Project"}], "energy_above_that_mixture_meV_per_atom": 8}, "measured": ["Measured at an unlisted temperature: a = 3.751 Å (Atti della Accademia Nazionale dei Lincei, Classe di Scienze Fisiche, Matematiche e Naturali, Rendiconti, Serie 8 33, 465, 1962; COD 1527195). The relaxed volume is 2.5% larger.", "Measured: volume 26.39 Å³/atom (diffraction)."], "notes_on_the_results": {"notes": ["The crystal lies 30 meV per atom above another structure of this formula, one built by analogy with a form of YAl, in space group Cmcm. That structure has a formation energy of −0.491 eV per atom and 28.4 Å³ per atom, and is listed with 4 atoms in its primitive cell. On its own mesh of k-points, that structure's gap is zero in r²SCAN.", "The relaxed crystal is itself among the listed phases, one from the Materials Project, and the Materials Project or the COD lists a sample in its space group.", "No lower state came from starting with parallel or opposed spins. The first, coarse run had moments, which died in the relaxation."]}, "run_times": {"relaxation_and_ground_state": ["Our DFT code, r²SCAN single point, 9 runs: from 4 s (2 atoms, 11×11×11 k-mesh, light settings) to 11 s (4 atoms, 512 k-points, spin-polarised, light settings) on 4 vCPUs (AMD EPYC), summing to 67 s.", "Our DFT code, r²SCAN relaxation, 3 runs (2 atoms, 4 steps): from 8 s (4,000 k-points) to 14 s (13×13×13 k-mesh, spin-polarised) on 4 vCPUs (AMD EPYC), summing to 33 s.", "Our DFT code, r²SCAN single point with band energies (2 atoms, 864 k-points, bands at 140 k-points): 6 s on 4 vCPUs (AMD EPYC).", "Our DFT code, r²SCAN single point with density of states (2 atoms, 2,916 k-points): 6 s on 4 vCPUs (AMD EPYC).", "Our DFT code, r²SCAN+SOC single point with density of states (2 atoms, 2,916 k-points): 11 s on 4 vCPUs (AMD EPYC).", "Together these used 8.2 vCPU-minutes."]}}